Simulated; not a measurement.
{"formula": "YInSe2", "space_group": "R-3m", "property": "band gap under pressure", "method": {"name": "r²SCAN+rVV10, from cells of slightly less and more volume with the shape and atoms relaxed, at 0 K", "program": "dft", "known_error": "In our tests of r²SCAN on nine mostly stiff crystals without moments, the gap's dE/d ln V was on average 1.0 eV from the measured one and its dE/dP 7 meV per GPa, though a soft crystal's error per GPa can be many times that."}, "caution": "Some of these results are doubtful; see the notes after them.", "values": {"gap_slope_with_pressure_meV_per_GPa": -145, "gap_slope_with_log_volume_eV": 6.2, "least_direct_gap_slope_with_log_volume_eV": null, "hydrostatic_bulk_modulus_GPa": 42.8}, "structure": {"cell": {"a": 4.107, "c": 23.024}, "sites": [["Y", "3a", 0, 0, 0], ["In", "3b", 0, 0, 0.5], ["Se", "6c", 0, 0, 0.2633]], "relaxed_in": "r²SCAN+rVV10", "starting_structure": "a calculated one, made by putting other elements into a structure from the Materials Project or the Crystallography Open Database and relaxing it with the learned potential PET-OMat"}, "ground_state": {"method": "r²SCAN+rVV10", "program": "dft", "energy_above_hull_meV_per_atom": 33, "band_gap_eV": 0.87, "magnetic_order": "none"}, "notes_on_the_results": {"notes": ["With 2% less and more volume (steps of 0.02 in ln V), and the shape and atoms relaxed, the pressure changes by +0.89 and −0.82 GPa, which is a bulk modulus of 42.8 GPa. Each 1% of volume changes a by 0.35% and c by 0.30%.", "The r²SCAN+rVV10 gap changes by −126 meV when squeezed and by +121 meV when stretched, so dE/d ln V is 6.20 eV and dE/dP is −144.7 meV per GPa.", "The least direct gap changes by −84 meV when squeezed and by +61 meV when stretched. Those make no single slope. The squeezed side alone gives a dE/d ln V of 4.18 eV and the stretched side 3.03, and neither counts as a result.", "The remaining notes are on the crystal's structure and ground state.", "At its size, the gap in r²SCAN+rVV10 is typically 20 to 40% too narrow, by our tests, and can be under half the real one."]}, "run_times": {"this_property": ["r²SCAN+rVV10 relaxation in a fixed cell, 5 runs (4 atoms, 392 k-points): from 9 s (1 step) to 12 s (2 steps) on 4 vCPUs (AMD EPYC), summing to 56 s.", "r²SCAN+rVV10 single point with band energies, 3 runs (4 atoms, 242 k-points, bands at 39 k-points): 7 to 8 s each on 4 vCPUs (AMD EPYC), summing to 22 s.", "Together these used 5.2 vCPU-minutes."]}}